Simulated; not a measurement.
{"formula": "CoO(SO4)", "space_group": "C2/c", "property": "effective masses", "method": {"name": "r²SCAN+U without spin–orbit coupling or phonons, as the bare bands' conductivity masses, averaged over each edge's carriers at 300 K", "program": "The DFT code and BoltzTraP2 26.3.1", "known_error": "Our tests don't cover masses that fail their checks, or that are from a gap under 0.1 eV."}, "notes": ["These masses can depend strongly on the U, and with the same U two codes differed by a quarter in one of our tests. Real carriers in such a crystal may hop as small polarons, which are left out.", "The remaining notes are on the crystal's structure and ground state.", "In our tests on oxides, the gap in r²SCAN with a U missed measured ones by 0.5 eV on average, and was about as often too wide as too narrow.", "r²SCAN+U can choose the wrong magnetic order, or give one to a crystal that really has none."], "caution": "Some of these results are doubtful; see the notes after them.", "structure": {"cell": {"a": 6.743, "b": 7.872, "c": 6.551, "beta": 113.26}, "sites": [["Co", "4a", 0, 0, 0], ["S", "4e", 0, 0.3285, 0.25], ["O", "4e", 0, 0.921, 0.25], ["O", "8f", 0.1042, 0.2172, 0.1339], ["O", "8f", 0.1704, 0.432, 0.4088]], "relaxed_in": "r²SCAN+U (U = 2.3 eV on Co)", "starting_structure": "a calculated one from the Alexandria database"}, "values": {"electron_mass_mₑ": null, "hole_mass_mₑ": null}, "ground_state": {"method": "r²SCAN+U", "program": "dft", "energy_above_hull_meV_per_atom": 207, "magnetic_order": "antiferromagnetic"}, "notes_on_the_results": {"notes": ["Carrier masses, by BoltzTraP2 on the DFT code's bands in r²SCAN+U without spin–orbit coupling, whose gap is 0.10 eV. They are averaged over the carriers in all of a band edge's valleys at 300 K, with one relaxation time. The figures in these notes are only a guide, and aren't given as values.", "Electrons: 0.43 mₑ along c, 6.19 along b and 49.8 normal to the bc plane, with a harmonic mean of 1.20. Their density-of-states mass, with all bands and valleys, is 3.76 mₑ. At the edge's own wavevector, the next band of its spin lies 0.05 eV higher. Among the states within 0.1 eV of the edge, that vertical distance falls to zero.", "Holes: 2.60 mₑ along [101], 3.47 along b and 15.4 at 2° from [10−1], with a harmonic mean of 4.07. Their density-of-states mass, with all bands and valleys, is 4.64 mₑ. At the edge's own wavevector, the next band of its spin lies 0.33 eV lower. Among the states within 0.1 eV of the edge, that vertical distance falls to about 0.11 eV.", "The magnetic cell is twice as large as the crystal's primitive cell. That folds the bands, so the next band can be the same one, brought from another wavevector.", "With a gap under 0.1 eV the masses are unsure, since a slight error in the levels could close it, or change a light mass greatly.", "The remaining notes are on the crystal's structure and ground state.", "Against the structure on which the magnetic orders were first compared, the lowest one's relaxation strains the crystal by up to 1.1%."]}, "run_times": {"this_property": ["r²SCAN+U single point with band energies, 6 runs (28 atoms, 300 k-points, spin-polarised): from 40 s (bands at 62 k-points) to 1.7 min (bands at 320 k-points) on 16 vCPUs (AMD EPYC), summing to 7.5 min.", "BoltzTraP2, band interpolation and Boltzmann transport (28 atoms, 16 bands, 643 irreducible k-points): 29 s on 4 vCPUs (AMD EPYC).", "Together these used 2.0 vCPU-hours."]}}